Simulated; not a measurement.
{"formula": "Mg5(CO3)4(OH)2·4H2O", "space_group": "P2_1/c", "property": "orbital make-up of the electronic states", "method": {"name": "r²SCAN+rVV10, with Löwdin's projections of the states", "program": "our DFT code", "known_error": "In our tests on 61 crystals, our DFT code and VASP agreed within 0.05 eV on a centre and 1 point on a share nine times in ten, but another choice of orbitals often changes a share by 10 to 60% of itself, and typically moves a centre by 0.1 eV, or by 0.3 for an early metal's d and 0.7 for a metal's p."}, "notes": ["Our DFT code projects the states on free atoms' orbitals, made orthogonal by Löwdin's method, and our own script averages over energy, so counts and shares are approximate.", "A shell's centre is the mean energy of the middle 80% of its filled states, over all its element's atoms, and its marks are the means around their 10% and 90% points. Its count includes its share of the bonds, so a formally empty shell has one too.", "What a shell has below the lowest energy that is counted, as in the 2s bands of N, O and F, is left out, so its count can be short.", "Energies are from the valence-band top, and states are counted down to −12 eV. A shell may have gaps between its marks, so its centre is a mean and needn't be a level. Weight in a distant band can pull a mark far out, and the centre too.", "The shares of the highest filled and the lowest empty state are means over any states that are degenerate with them. Those within 0.3 eV can differ, since a flatter band nearby can outweigh that state.", "The remaining notes are on the crystal's structure and ground state.", "The gap in r²SCAN+rVV10 is typically 20 to 30% too narrow, by our tests."], "caution": "Some of these results are doubtful; see the notes after them.", "structure": {"cell": {"a": 9.973, "b": 8.947, "c": 8.282, "beta": 114.03}, "sites": [["Mg", "2a", 0, 0, 0], ["Mg", "4e", 0.3442, 0.062, 0.9919], ["Mg", "4e", 0.3453, 0.0683, 0.3621], ["H", "4e", 0.1352, 0.5888, 0.8779], ["H", "4e", 0.1518, 0.6435, 0.3141], ["H", "4e", 0.2321, 0.6289, 0.6263], ["H", "4e", 0.2406, 0.582, 0.0846], ["H", "4e", 0.3087, 0.7067, 0.366], ["C", "4e", 0.0817, 0.2248, 0.7642], ["C", "4e", 0.474, 0.171, 0.7359], ["O", "4e", 0.0054, 0.1815, 0.1477], ["O", "4e", 0.0188, 0.1102, 0.7937], ["O", "4e", 0.2222, 0.2416, 0.8528], ["O", "4e", 0.2244, 0.5216, 0.6211], ["O", "4e", 0.2382, 0.5725, 0.9663], ["O", "4e", 0.2473, 0.6217, 0.3076], ["O", "4e", 0.4322, 0.193, 0.2172], ["O", "4e", 0.4913, 0.099, 0.8777], ["O", "4e", 0.5016, 0.1074, 0.6134]], "relaxed_in": "r²SCAN+rVV10", "starting_structure": "a measured one from the Crystallography Open Database"}, "values": {"filled_shells": {"H 1s": {"electrons_per_atom": 0.3, "centre_eV": -6.93, "lower_mark_eV": -8.3, "upper_mark_eV": -4.4}, "C 2p": {"electrons_per_atom": 1.4, "centre_eV": -5.93, "lower_mark_eV": -7.0, "upper_mark_eV": -4.8}, "O 2p": {"electrons_per_atom": 5.0, "centre_eV": -3.36, "lower_mark_eV": -7.5, "upper_mark_eV": -0.8}}, "shares_within_0.3_eV_of_the_valence_band_top_percent": {"O 2p": 98, "the rest": 1}, "shares_within_0.3_eV_of_the_conduction_band_bottom_percent": {"H 1s": 31, "O 2p": 4, "C 2p": 1, "the rest": 64}, "shares_of_the_highest_filled_state_percent": {"O 2p": 99, "the rest": 1}, "shares_of_the_lowest_empty_state_percent": {"H 1s": 30, "O 2p": 3, "the rest": 67}}, "ground_state": {"method": "r²SCAN+rVV10", "program": "our DFT code", "energy_above_hull_meV_per_atom": 11, "magnetic_order": "none"}, "notes_on_the_results": {"notes": ["The rest of the states lies in shells that aren't named, such as most elements' outer s, or in no orbital, as between the atoms. At the conduction-band bottom it is so large that the named shells are a poor description. Most metals' empty p shells aren't projected on, so their neighbours' counts and shares take in part of that weight."]}, "run_times": {"this_property": ["Our DFT code, r²SCAN+rVV10 single point with density of states (74 atoms, 36 k-points, 336-point k-mesh for the density of states): 4.3 min on 16 vCPUs (Intel Xeon)."]}}